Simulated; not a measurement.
{"formula": "NaTl2TiCl6", "space_group": "P-1", "property": "refractive index and optical absorption", "method": {"name": "r²SCAN+U+rVV10 by independent particles, moved to HSE06's gap, without excitons, local fields, phonons or spin–orbit coupling", "program": "dft", "known_error": "We have no test on magnets, and in our tests on 54 other crystals with direct gaps over 1.2 eV, it missed the refractive index measured below the gap by 3% on average."}, "notes": ["In a magnet one shift for all transitions is crude, and those within an ion's own shell, which colour many such crystals, are missing. If p, d or f levels of Tl form a band edge, spin–orbit coupling mixes them, which can brighten a weak or forbidden transition, though not one that parity forbids, and can shrink the spread between polarisations.", "The onsets share the error of HSE06's gap. In our tests on 44 magnetic insulators of 3d metals, HSE06 missed the measured gap, mostly an edge of absorption, by 0.7 eV on average, and was usually too wide.", "The remaining notes are on the crystal's structure and ground state.", "In our tests on five chlorides and bromides, the gap in r²SCAN with a U was up to 1.5 eV too narrow.", "r²SCAN+U+rVV10 can choose the wrong magnetic order, or give one to a crystal that really has none.", "A U can give moments to a compound with one d electron that really has none, as it does the metal SrVO₃, and VO₂, whose ions really pair.", "With a U, an order of the d orbitals can distort a crystal far more than it really does."], "caution": "The crystal's structure or ground state is in some doubt; see the notes after the results.", "values": {"refractive_index_at_long_wavelengths": 1.92, "electronic_permittivity": 3.7, "refractive_index_at_589_nm": 1.98, "refractive_index_at_589_nm_by_polarisation": {"nearly perpendicular to the ac plane": 1.97, "at 10° from c": 1.97, "at 29° from a": 1.98}, "birefringence_at_long_wavelengths": 0.009, "birefringence_at_589_nm": 0.011, "abbe_number": 24, "onset_of_direct_absorption_at_1_per_μm_eV": 4.24, "onset_above_band_gap_eV": 1.61, "onset_of_direct_absorption_at_10_per_μm_eV": 4.77, "direct_absorption_at_589_nm_per_μm": 0, "efficiency_of_an_ideal_solar_cell_0.5_μm_thick_by_direct_absorption_percent": 0.8}, "structure": {"cell": {"a": 6.991, "b": 7.078, "c": 7.136, "alpha": 119.44, "beta": 118.7, "gamma": 90.02}, "sites": [["Na", "1a", 0, 0, 0], ["Tl", "2i", 0.2526, 0.7423, 0.5003], ["Ti", "1e", 0.5, 0.5, 0], ["Cl", "2i", 0.2027, 0.3076, 0.9848], ["Cl", "2i", 0.269, 0.2826, 0.5263], ["Cl", "2i", 0.3248, 0.7971, 0.0156]], "relaxed_in": "r²SCAN+U+rVV10 (U = 1.4 eV on Ti)", "starting_structure": "a calculated one from the Alexandria database"}, "ground_state": {"method": "r²SCAN+U+rVV10", "program": "dft", "energy_above_hull_meV_per_atom": 0, "magnetic_order": "antiferromagnetic", "kind_of_order_is_decided_in_this_method": false}, "notes_on_the_results": {"notes": ["Every transition is moved up by 0.97 eV, which makes the least direct gap 2.82 eV, as in HSE06. The band gap in HSE06 is 2.63 eV, and without phonons nothing is absorbed between the two.", "The transition across r²SCAN+U+rVV10's least direct gap is forbidden or nearly so: its Kane energy 2|p|²/m is under 0.01 eV. The first transition at that point whose mean Kane energy is 1 eV or more lies 2.59 eV higher.", "Direct absorption that is under 1 per μm, but can still matter in a thick piece, begins at the least direct gap of 2.82 eV.", "Some polarisation reaches 1 per μm at 2.85 eV, and each has done so by 3.44 eV. But they don't all reach it at once until 4.27 eV.", "Up to 10 eV, the mean ε₂, smoothed by 0.1 eV, has peaks of 1.8 at 5.0 eV and 7.1 at 7.5 eV.", "Sunlight (AM1.5G) offers 4.7 mA/cm² above the band gap of 2.63 eV, of which a film 500 nm thick on a mirror, with no reflection at its front, absorbs 0.4 by direct transitions. With only the radiative loss of a perfect absorber with that gap, a film's efficiency would be 0.8%.", "The remaining notes are on the crystal's structure and ground state.", "The crystal's relaxation began in space group R-3 with 10 atoms in the primitive cell, and didn't keep that symmetry.", "The magnetic order is undecided, since the lowest states are too close to rank with confidence.", "The gap depends on the order: in r²SCAN+U+rVV10 and on the same k-points, another state, with a net moment of 1.0 μB per formula unit, has a gap that is 0.07 eV narrower."]}, "run_times": {"this_property": ["HSE06 single point with band energies (20 atoms, 18 k-points, bands at 6 k-points, spin-polarised): 98 s on 32 vCPUs (Intel Xeon).", "r²SCAN+U+rVV10 single point with independent-particle optics (20 atoms, 90 k-points, 45-point k-mesh for the optics, 192 bands, k·p interpolation between the k-points, spin-polarised): 2.6 min on 16 vCPUs (Intel Xeon).", "r²SCAN+U+rVV10 single point with independent-particle optics (20 atoms, 90 k-points, 1 k-point for the optics, 46 empty bands, spin-polarised): 1.8 min on 16 vCPUs (AMD EPYC).", "Together these used 2.0 vCPU-hours."]}}